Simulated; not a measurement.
{"film": "amorphous In–Ga–Zn oxide (In:Ga:Zn = 1:3:2)", "defect": "two H in an oxygen vacancy", "method": "Plane-wave PAW DFT in VASP 6.6.1, with the potentials In_d, Ga_d_GW, Zn, O and H, at 450 eV, in a periodic amorphous cell of about 72 metal atoms, made self-consistent at the one k-point (¼, ¼, ¼). Each run begins with a rough one in PBEsol, which in a charged cell gives a BRMIX warning, as it starts from neutral atoms. Every run is a single point at a structure that r²SCAN relaxed in our DFT code, in a cell that a learned potential had quenched. A defect's structure is a minimum from a search about one site. It needn't be the lowest there, nor its charge the stable one. The cell has one defect for about 100 O, and a uniform background cancels any charge. Its O are matched to the perfect film's by the least movement, which also names any vacant site, and a distance from the defect is from the nearest of that site and its H. r²SCAN and LAK are meta-GGAs, and HSE06 is a screened hybrid. A quadrupole coupling, as NMR sees it, is C_Q = eQV_zz/h, where V_zz is the largest principal value in size of the electric field gradient at the nucleus, with the atoms at rest and no spin. η is that tensor's asymmetry, from 0 to 1, and near 1 the sign of C_Q means little. Q is 2.85783 for ²H, −25.58 for ¹⁷O, 772 for ¹¹⁵In, 107 for ⁷¹Ga and 122 for ⁶⁷Zn, in mb (Pyykkö, Mol. Phys. 116, 1328, 2018), the last good to 8%. The cores are frozen, so their polarisation is left out. The atoms described are any H, any hydroxyl's O, the nearest metal to any H on metal and, where electrons are trapped, the nearby metal or pair of metals whose spheres gain most s electrons in r²SCAN. Beside an H, those must also match the metals that hold the electrons in our DFT code. If that leaves no O or no metal, the most changed one is added, which is that within 4 Å whose 1s level the defect moves most, up or down. In, Ga and Zn count as bonded to O within 2.65, 2.35 and 2.5 Å, and to H within 2.45, 2.2 and 2.25, and H to O within 1.3.", "film's_making": "The film is modelled by 8 cubic, periodic and stoichiometric cells of 168 atoms, with no surface and no hydrogen of their own. A learned potential cooled each from a melt, at 10 K/ps from 1,900 to 700 K, at no pressure. r²SCAN relaxed the cells to zero pressure, though a cube keeps a shear stress of about 1 GPa, and aged them: it put a vacancy (neutral, and +2) or a proton at each O, or a hydride beside each metal atom, relaxed, undid that and relaxed again, and kept any form that was over 0.04 eV lower with no O–O or metal–metal bond. A wider search can still find lower ones. A sputtered or ALD film isn't made so, and its structure may differ.", "known_errors": "Against PySCF's r²SCAN with all electrons in 11 small molecules, the gradients at In, Ga and Zn were on average 10 to 12% too small with the usual potentials, and 2 to 4% with semicore ones, which free the next s and p shells. With either they were about 4% too small at O, and 3% too large at H. In four cells of amorphous InGaZnO₄, semicore potentials raised In's by 10%, Ga's by 9% and Zn's by 4%. No value here is corrected for that. In five defects' cells with the usual potentials, a cutoff of 600 eV or four k-points moved an element's in r²SCAN by under 1% on average. No larger cell was tried, and no second code has repeated a film.", "lab_check": "Against seven measured couplings of Zn, Ga and O in crystalline oxides and hydroxides, r²SCAN's median miss was 20%, which misses our bar of 15%, LAK's 20% and HSE06's 18%. r²SCAN's were 20 to 26% too small at three Ga, 43% at the one Zn, and up to 17% too large at three O. With semicore potentials, which we tried afterwards, its median miss was 18%. We found none at In or H, or in a film.", "series": "Quadrupole couplings: pairs of H in oxygen vacancies in amorphous In–Ga–Zn oxide (In:Ga:Zn = 1:3:2)", "cell": {"name": "cell 5, site 78", "atoms_with_no_defect": "In12 Ga36 Zn24 O96", "side_Å": 12.89, "film's_density_g/cm³": 5.48}, "charge": "+2", "hydrogen_is": "one H on metal and a hydroxyl", "metals_about_the_vacant_site_in_the_perfect_film": "InGaZn2", "atoms_within_4_Å_of_the_defect_or_described_below,_by_their_numbers_in_this_cell,_xyz_in_Å": "the vacant site: 0.65 0.07 -0.38; H 167: 0.00 0.00 0.00; H 168: 0.14 2.01 -4.32; O 135: 0.84 2.17 -3.67; Ga 28: 0.08 1.54 0.23; Zn 61: -0.58 -1.29 -1.31; Zn 69: 1.95 -1.45 0.77; O 96: 1.38 2.24 -0.95; O 76: -1.02 3.17 -6.03; Ga 31: 2.46 2.61 -4.65; Ga 23: 0.03 3.22 -2.17; O 166: 0.64 -2.41 -0.37; O 103: -1.02 4.16 -3.40; O 145: 2.99 0.25 0.82; O 136: -2.38 -0.90 -0.90; O 105: 1.58 3.73 -5.91; Ga 38: -0.06 4.68 -5.03; O 127: -1.33 0.06 -5.66; In 2: 3.22 0.94 -1.14; O 88: 0.68 1.96 1.95; O 148: -2.17 0.10 1.87; O 157: -1.19 2.55 -0.76; Zn 52: -0.91 -1.34 2.45; In 6: -2.64 1.60 -5.21; O 155: 3.03 -1.04 -1.74; O 147: 1.07 -1.00 2.60; Zn 66: 0.35 2.72 5.60; O 144: 0.19 -1.44 -3.07; O 106: -2.75 0.96 -3.15; Ga 16: -3.39 -0.30 0.57; Ga 35: 1.96 -1.87 -2.97; Ga 40: 1.30 0.75 3.23; O 107: 3.51 1.42 -3.24; O 90: 3.55 1.49 -5.86; Zn 48: -0.72 -3.74 0.15; O 72: -1.21 -3.10 1.86; Ga 34: -0.48 -0.36 5.65; O 117: 0.59 0.90 4.93; O 79: 3.46 3.95 -3.88; O 95: 0.91 4.83 -1.70; O 82: 3.20 -2.95 0.09", "nuclei": [{"nucleus": "²H of atom 167", "is": "an H on metal", "neighbours_(and_how_many_O_each_metal_has)": "Ga at 1.56 Å (3 O), Zn at 1.93 Å (3 O); nearest O at 2.52 and 2.70 Å", "C_Q_MHz": {"r²SCAN": 0.085, "LAK": 0.089, "HSE06": 0.086}, "η": {"r²SCAN": 0.13, "LAK": 0.13, "HSE06": 0.14}}, {"nucleus": "²H of atom 168", "is": "a hydroxyl's H", "neighbours_(and_how_many_O_each_metal_has)": "nearest O at 0.971 and 2.37 Å; its O has Ga at 1.94 Å (5 O), Ga at 2.00 Å (5 O)", "C_Q_MHz": {"r²SCAN": 0.285, "LAK": 0.285, "HSE06": 0.286}, "η": {"r²SCAN": 0.1, "LAK": 0.1, "HSE06": 0.1}}, {"nucleus": "¹⁷O of atom 135", "is": "a hydroxyl's O", "neighbours_(and_how_many_O_each_metal_has)": "Ga at 1.94 Å (5 O), Ga at 2.00 Å (5 O); H at 0.971 Å", "from_the_defect_Å": 0.97, "in_the_perfect_film": "Ga at 1.86 Å (5 O), Ga at 1.86 Å (5 O), Ga at 2.05 Å (6 O)", "moved_from_there_Å": 0.76, "in_the_perfect_film_in_r²SCAN": {"C_Q_MHz": 4.56, "η": 0.95}, "C_Q_MHz": {"r²SCAN": 7.61, "LAK": 7.47, "HSE06": 7.7}, "η": {"r²SCAN": 0.63, "LAK": 0.71, "HSE06": 0.61}}, {"nucleus": "⁷¹Ga of atom 28", "is": "the nearest metal to an H on metal", "neighbours": "O at 1.87, 1.89 and 1.90 Å; H at 1.56 Å; nearest metal Ga at 2.93 Å", "from_the_defect_Å": 1.56, "in_the_perfect_film": "O at 1.79, 1.86, 1.87 and 1.91 Å; nearest metal Ga at 2.97 Å", "moved_from_there_Å": 0.1, "in_the_perfect_film_in_r²SCAN": {"C_Q_MHz": 22.3, "η": 0.6}, "C_Q_MHz": {"r²SCAN": 19.5, "LAK": 19.4, "HSE06": 20.0}, "η": {"r²SCAN": 0.79, "LAK": 0.77, "HSE06": 0.76}}], "other_atoms_within_4_Å": {"columns": "the atom (and its neighbours), its distance from the defect in Å, C_Q in MHz in the perfect film in r²SCAN, the same here in r²SCAN, LAK and HSE06, and η here in r²SCAN", "rows": ["Zn 61 (3 O and 1 H, was 4 O) 1.93 11.7 40.5 41.0 41.2 0.40", "Zn 69 (4 O, was 5 O) 2.31 -18.3 26.6 27.2 26.7 0.67", "O 96 (In2Ga2) 2.36 -0.74 1.19 -1.04 1.31 0.89", "O 76 (InGaZn2) 2.37 2.08 -1.68 -1.64 -1.77 0.76", "Ga 31 (5 O) 2.42 12.4 -7.0 -7.1 -7.3 0.97", "Ga 23 (5 O) 2.47 11.8 -13.8 -13.9 -14.4 0.61", "O 166 (Zn4) 2.48 1.87 3.07 2.91 3.18 0.32", "O 103 (Ga2Zn) 2.61 3.14 5.46 5.22 5.62 0.07", "O 145 (InGaZn) 2.63 5.22 5.25 4.95 5.40 0.58", "O 136 (Ga2Zn) 2.70 4.87 4.97 4.62 5.16 0.49", "O 105 (InGa2Zn) 2.75 2.45 2.95 2.92 3.03 0.42", "Ga 38 (5 O, was 6 O) 2.77 9.4 13.4 13.4 13.8 0.77", "O 127 (In2Ga) 2.79 5.79 5.37 4.91 5.65 0.20", "In 2 (6 O) 2.82 214 376 373 393 0.40", "O 88 (Ga3) 2.85 6.18 6.23 5.82 6.45 0.41", "O 148 (Ga2Zn) 2.87 3.76 4.08 3.77 4.27 0.22", "O 157 (Ga2Zn2) 2.92 -2.74 2.88 2.72 3.05 0.72", "Zn 52 (4 O) 2.94 18.6 18.5 18.8 18.7 0.77", "In 6 (5 O) 2.95 -272 -294 -293 -311 0.71", "O 155 (InGa2) 2.96 5.41 5.38 5.11 5.53 0.50", "O 147 (GaZn3) 2.98 2.79 2.87 2.76 2.93 0.49", "Zn 66 (4 O) 3.07 31.6 32.8 33.4 33.3 0.65", "O 144 (InGaZn) 3.11 5.56 5.43 4.96 5.67 0.23", "O 106 (InGaZn) 3.29 5.31 5.14 4.75 5.36 0.51", "Ga 16 (4 O) 3.45 16.2 18.6 18.4 19.1 0.33", "Ga 35 (4 O) 3.49 16.5 -13.4 13.6 -14.0 0.99", "Ga 40 (4 O) 3.56 7.6 6.9 6.9 7.0 0.79", "O 107 (In2Ga2) 3.59 1.50 -1.78 -1.63 -1.90 0.79", "O 90 (Ga3Zn) 3.77 2.90 3.49 3.29 3.61 0.37", "Zn 48 (4 O) 3.81 30.1 26.6 27.1 27.0 0.43", "O 72 (GaZn2) 3.82 4.84 5.07 4.67 5.31 0.17", "Ga 34 (4 O) 3.82 -13.5 13.6 13.6 14.2 0.87", "O 117 (Ga2Zn) 3.84 5.46 5.43 5.02 5.63 0.46", "O 79 (InGa2) 3.87 4.63 4.32 3.94 4.61 0.18", "O 95 (InGa2) 3.92 4.71 5.04 4.72 5.26 0.53", "O 82 (Ga2Zn2) 3.98 -1.63 1.29 1.29 1.29 0.64"]}, "run_times": ["r²SCAN ground state, with core levels and field gradients, in VASP, 2 runs (168 to 169 atoms): 504 to 653 s each on 16 vCPUs (AMD EPYC, Intel Xeon).", "LAK ground state, with core levels and field gradients, in VASP (169 atoms): 740 s on 16 vCPUs (AMD EPYC).", "HSE06 ground state, with core levels and field gradients, in VASP (169 atoms): 3,724 s on 16 vCPUs (AMD EPYC)."]}